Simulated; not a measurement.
{"conductor": "W2N (fcc metal with ordered N in half of its octahedral holes)", "space_group": "I4_1/amd (141)", "shape": "a free-standing (001) film with both faces ending in W that, as cut, lies 0.14 Å above the next layer, of N", "atoms_in_the_bare_cut's_repeat": "W4N2", "nominal_thickness_nm_at_r²SCAN's_lattice": 0.39, "series": ["The (001) films of W2N (fcc metal with ordered N in half of its octahedral holes) with both faces ending in W that, as cut, lies 0.14 Å above the next layer, of N"], "about": "The ballistic conductance counts the channels that are open along the current, with the atoms at rest. It's the most that this perfect periodic structure could pass, with ideal contacts, and isn't a resistivity: a real line conducts far less once it's longer than a mean free path, and roughness can scatter its surface's states most.", "method": "Plane-wave PAW DFT in VASP, in r²SCAN, PBEsol, RPBE and PBEsol+SOC, at 450 eV, with the datasets N and W_sv, about 15 Å of vacuum and no dipole correction. The structure is r²SCAN's, and in PBEsol and RPBE it's scaled evenly to that method's own bulk volume, without being relaxed again. PBEsol+SOC adds spin–orbit coupling to PBEsol's converged potential, without further self-consistency. The self-consistent run, which gives the work function, has a Gaussian smearing of 0.06 eV, and k-points that span 60 Å or more. In its fixed potential we took the bands and their slopes at 367 k-points in r²SCAN, on a mesh that is 2 times as fine near the Fermi level. Our own script then continued each level linearly across its cell of that mesh, found the chemical potential at 300 K, and averaged the number of open channels over the electrons' energies. The bulk's values are calculated likewise, along the same direction. The nominal thickness is that of a layer that holds the conductor's atoms at the bulk's mean volume for an atom. The excess energy is at 0 K, over as much of the bulk crystal as its atoms make. 1 fΩ m² is 10⁻¹⁵ Ω m², and one quantum is 77.5 µS.", "structure_found_by": "It's a flat cut through the crystal. It keeps r²SCAN's bulk lattice along its plane, in the shortest repeat. PBEsol relaxed all its atoms, both as cut and from a shaken start with no symmetry. The shaken one ended no lower, to within 4 meV, so r²SCAN then relaxed the other. Longer repeats and other packings weren't searched, so it needn't be the lowest form, and a real film might reconstruct or break up. r²SCAN's relaxation has 0.1 eV of smearing, and k-points that span 40 Å or more. With those it also tried a start with parallel moments and one with mixed signs. No moment of 0.1 μB stayed that lowers the cell by 3 meV, so the final runs start with no spin.", "tests": "Our sums gave free electrons' exact conductance within 1% in one, two and three dimensions, but they can miscount at a node or a small gap, usually upwards, unless the mesh there is very fine. Several metals' bulk conductances are within about 1% of those that a second code, our DFT code, gave by another method, and CoSi's and CuAl2's within 3%. A finer mesh moved most tested bulks' by at most about 1%. In seven films, of Cu, Ru, Mo, NiAl, MoP, CoSi and NbAs, a cutoff of 600 eV, 5 Å more vacuum, denser k-points or a finer mesh for the bands moved r²SCAN's conductance by at most 1.1%, its excess energy by 0.4% and its work function by 0.03 eV (0.7%). ", "lab_check": "The conductance hasn't been checked against measurements. The work functions missed our check, on 24 clean faces of ten elements, in films of 1.5 nm or more, against Derry, Kern and Worth's recommended values (as arXiv:1902.07811 quotes them). On average r²SCAN's were 0.28 eV (5.9%) off, PBEsol's 0.20 eV (4.2%) and RPBE's 0.41 eV (8.7%), mostly too low, where our mark was 5%. Their changes between faces were 38 to 43% off, against a mark of 35%, though about 89% had the right sign.", "results": {"r²SCAN": {"ballistic_conductance_along": {"[010]": {"in_quanta_of_2e2_over_h_per_nm_of_width": 4.14, "per_area_of_the_cross_section_per_fOhm_m2": 0.816, "the_bulk's_per_fOhm_m2": 0.879, "over_the_bulk's": 0.929, "quanta_with_the_chemical_potential_shifted_by_eV": {"-0.2": 3.54, "-0.1": 3.44, "+0.1": 5.23, "+0.2": 5.8}, "conductivity_over_the_bulk's_if_all_states_had_one_lifetime": 1.3}, "[100]": {"in_quanta_of_2e2_over_h_per_nm_of_width": 1.98, "per_area_of_the_cross_section_per_fOhm_m2": 0.39, "the_bulk's_per_fOhm_m2": 0.879, "over_the_bulk's": 0.443, "quanta_with_the_chemical_potential_shifted_by_eV": {"-0.2": 1.81, "-0.1": 1.31, "+0.1": 2.9, "+0.2": 2.87}, "conductivity_over_the_bulk's_if_all_states_had_one_lifetime": 0.267}}, "density_of_states_at_the_chemical_potential_per_eV_and_atom_of_the_conductor": 0.381, "the_bulk's_density_of_states": 0.504, "work_function_eV": 3.42, "excess_energy_eV_per_atom": 0.736, "excess_energy_per_nominal_surface_J_m2": 1.92}, "PBEsol": {"lengths_scaled_by": 0.9955, "ballistic_conductance_along": {"[010]": {"in_quanta_of_2e2_over_h_per_nm_of_width": 4.6, "per_area_of_the_cross_section_per_fOhm_m2": 0.911, "the_bulk's_per_fOhm_m2": 0.917, "over_the_bulk's": 0.994, "quanta_with_the_chemical_potential_shifted_by_eV": {"-0.2": 3.3, "-0.1": 3.5, "+0.1": 5.76, "+0.2": 6.06}, "conductivity_over_the_bulk's_if_all_states_had_one_lifetime": 1.24}, "[100]": {"in_quanta_of_2e2_over_h_per_nm_of_width": 2.17, "per_area_of_the_cross_section_per_fOhm_m2": 0.43, "the_bulk's_per_fOhm_m2": 0.917, "over_the_bulk's": 0.469, "quanta_with_the_chemical_potential_shifted_by_eV": {"-0.2": 1.68, "-0.1": 1.25, "+0.1": 2.84, "+0.2": 2.93}, "conductivity_over_the_bulk's_if_all_states_had_one_lifetime": 0.253}}, "density_of_states_at_the_chemical_potential_per_eV_and_atom_of_the_conductor": 0.494, "the_bulk's_density_of_states": 0.529, "work_function_eV": 3.65, "excess_energy_eV_per_atom": 0.78, "excess_energy_per_nominal_surface_J_m2": 2.05}, "RPBE": {"lengths_scaled_by": 1.0084, "ballistic_conductance_along": {"[010]": {"in_quanta_of_2e2_over_h_per_nm_of_width": 4.37, "per_area_of_the_cross_section_per_fOhm_m2": 0.855, "the_bulk's_per_fOhm_m2": 0.883, "over_the_bulk's": 0.969, "quanta_with_the_chemical_potential_shifted_by_eV": {"-0.2": 3.32, "-0.1": 3.4, "+0.1": 5.55, "+0.2": 5.87}, "conductivity_over_the_bulk's_if_all_states_had_one_lifetime": 1.25}, "[100]": {"in_quanta_of_2e2_over_h_per_nm_of_width": 2.07, "per_area_of_the_cross_section_per_fOhm_m2": 0.406, "the_bulk's_per_fOhm_m2": 0.883, "over_the_bulk's": 0.459, "quanta_with_the_chemical_potential_shifted_by_eV": {"-0.2": 1.74, "-0.1": 1.17, "+0.1": 2.78, "+0.2": 2.81}, "conductivity_over_the_bulk's_if_all_states_had_one_lifetime": 0.257}}, "density_of_states_at_the_chemical_potential_per_eV_and_atom_of_the_conductor": 0.485, "the_bulk's_density_of_states": 0.553, "work_function_eV": 3.38, "excess_energy_eV_per_atom": 0.601, "excess_energy_per_nominal_surface_J_m2": 1.54}, "PBEsol+SOC": {"lengths_scaled_by": 0.9955, "ballistic_conductance_along": {"[010]": {"in_quanta_of_2e2_over_h_per_nm_of_width": 4.29, "per_area_of_the_cross_section_per_fOhm_m2": 0.849, "the_bulk's_per_fOhm_m2": 0.89, "over_the_bulk's": 0.955, "quanta_with_the_chemical_potential_shifted_by_eV": {"-0.2": 3.44, "-0.1": 3.39, "+0.1": 5.45, "+0.2": 5.81}, "conductivity_over_the_bulk's_if_all_states_had_one_lifetime": 1.31}, "[100]": {"in_quanta_of_2e2_over_h_per_nm_of_width": 1.76, "per_area_of_the_cross_section_per_fOhm_m2": 0.348, "the_bulk's_per_fOhm_m2": 0.89, "over_the_bulk's": 0.391, "quanta_with_the_chemical_potential_shifted_by_eV": {"-0.2": 1.9, "-0.1": 1.06, "+0.1": 2.17, "+0.2": 2.39}, "conductivity_over_the_bulk's_if_all_states_had_one_lifetime": 0.21}}, "density_of_states_at_the_chemical_potential_per_eV_and_atom_of_the_conductor": 0.429, "the_bulk's_density_of_states": 0.569}}, "agreement_on_the_conductance_per_area": {"[010]": {"range_across_methods_as_percent_of_their_mean": 11, "it_is": "within 3% of the bulk's in at least one method"}, "[100]": {"range_across_methods_as_percent_of_their_mean": 21, "it_is": "below the bulk's in every method"}}, "inside_the_film": {"about": "In r²SCAN. The shares of the conductance along [010] weigh each state by its projections on the atoms' spheres, which favour d orbitals.", "layers": 6, "spacings_of_the_top_layers_in_the_bulk_and_here_A": [[0.147, -0.301], [0.147, 0.449], [1.671, 1.528]], "percent_of_the_conductance_by_layer_from_the_top": [["W", 33.0], ["N", 2.9], ["W", 14.1], ["W", 14.1], ["N", 2.9], ["W", 33.0]]}, "structure_in_r²SCAN": {"repeat_A": [[4.2964, 0.0, 0.0], [0.0, 4.2964, 0.0]], "currents'_directions": {"[010]": [1.0, 0.0, 0.0], "[100]": [0.0, -1.0, 0.0]}, "atoms_A": [["W", 2.148, 0.0, 7.738], ["N", 0.0, 0.0, 7.437], ["W", 0.0, 2.148, 7.886], ["W", 2.148, 2.148, 9.414], ["N", 2.148, 0.0, 9.863], ["W", 0.0, 0.0, 9.562]]}, "run_times": ["r²SCAN relaxation of a bulk crystal, in VASP, 2 runs (6 atoms): 112 to 322 s each on 16 vCPUs (AMD EPYC).", "r²SCAN bands of a bulk crystal, in VASP (6 atoms): 611 s on 32 vCPUs (AMD EPYC).", "PBEsol relaxation of a bulk crystal, in VASP, 2 runs (6 atoms): 56 to 221 s each on 16 vCPUs (AMD EPYC).", "PBEsol bands of a bulk crystal, in VASP (6 atoms): 318 s on 32 vCPUs (AMD EPYC).", "RPBE relaxation of a bulk crystal, in VASP, 2 runs (6 atoms): 102 to 159 s each on 16 vCPUs (AMD EPYC).", "RPBE bands of a bulk crystal, in VASP (6 atoms): 230 s on 32 vCPUs (AMD EPYC).", "PBEsol bands with spin–orbit coupling of a bulk crystal, in VASP (6 atoms): 969 s on 32 vCPUs (AMD EPYC).", "PBEsol relaxation of a film, in VASP, 2 runs (6 atoms): 92 to 121 s each on 16 vCPUs (AMD EPYC).", "r²SCAN relaxation of a film, in VASP (6 atoms): 321 s on 16 vCPUs (AMD EPYC).", "r²SCAN single point of a film, in VASP, 2 runs (6 atoms): 249 to 432 s each on 16 vCPUs (AMD EPYC).", "r²SCAN bands of a film, in VASP (6 atoms): 1,250 s on 16 vCPUs (AMD EPYC).", "r²SCAN single point of a bulk crystal, in VASP (6 atoms): 214 s on 16 vCPUs (AMD EPYC).", "PBEsol bands of a film, in VASP (6 atoms): 665 s on 16 vCPUs (AMD EPYC).", "PBEsol single point of a bulk crystal, in VASP (6 atoms): 114 s on 16 vCPUs (AMD EPYC).", "RPBE bands of a film, in VASP (6 atoms): 611 s on 16 vCPUs (AMD EPYC).", "RPBE single point of a bulk crystal, in VASP (6 atoms): 112 s on 16 vCPUs (AMD EPYC).", "PBEsol bands with spin–orbit coupling of a film, in VASP (6 atoms): 2,271 s on 16 vCPUs (AMD EPYC)."]}